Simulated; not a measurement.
{"formula": "CaFeF5", "space_group": "C2/c", "property": "orbital make-up of the electronic states", "method": {"name": "r²SCAN+U (U = 2.5 eV on Fe), with Löwdin's projections of the states", "program": "our DFT code", "known_error": "In our tests on eleven compounds of Cr to Ni, VASP's U, which acts on other orbitals than our DFT code's, gave the d states 1 to 9 points more of the valence edge, in one made the lowest empty state another band's, and moved the d states' centre up by up to 0.4 eV and the anion's p down by up to 0.6 in the five where those were compared, while another choice of orbitals often changes a share by 10 to 60% of itself."}, "notes": ["Our DFT code projects the states on free atoms' orbitals, made orthogonal by Löwdin's method, and our own script averages over energy, so counts and shares are approximate.", "A shell's centre is the mean energy of the middle 80% of its filled states, over all its element's atoms, and its marks are the means around their 10% and 90% points. Its count includes its share of the bonds, so a formally empty shell has one too.", "What a shell has below the lowest energy that is counted, as in the 2s bands of N, O and F, is left out, so its count can be short.", "Energies are from the valence-band top, and states are counted down to −12 eV. A shell may have gaps between its marks, so its centre is a mean and needn't be a level. Weight in a distant band can pull a mark far out, and the centre too.", "The U lowers the filled states of the shell that it acts on and raises the empty ones, so these figures depend on its size.", "The shares of the highest filled and the lowest empty state are means over any states that are degenerate with them. Those within 0.3 eV can differ, since a flatter band nearby can outweigh that state.", "The rest of the states lies in shells that aren't named, such as most elements' outer s, or in no orbital, as between the atoms. Most metals' empty p shells aren't projected on, so their neighbours' counts and shares take in part of that weight.", "The empty d shell of Ca is projected on for the shares, and not for the counts.", "The d shell of Ca is wide enough to take in part of the neighbours' states, so its weight in the filled states can be too high.", "The remaining notes are on the crystal's structure and ground state.", "In our tests on five chlorides and bromides, the gap in r²SCAN with a U was up to 1.5 eV too narrow. We have tested no fluoride, whose gap may be several eV too narrow.", "r²SCAN+U can choose the wrong magnetic order, or give one to a crystal that really has none."], "values": {"filled_shells": {"Fe 3d": {"electrons_per_atom": 5.5, "centre_eV": -5.16, "lower_mark_eV": -6.5, "upper_mark_eV": -1.3}, "F 2p": {"electrons_per_atom": 5.7, "centre_eV": -2.2, "lower_mark_eV": -4.3, "upper_mark_eV": -1.0}}, "shares_within_0.3_eV_of_the_valence_band_top_percent": {"F 2p": 69, "Fe 3d": 27, "Ca 3d": 1, "the rest": 3}, "shares_within_0.3_eV_of_the_conduction_band_bottom_percent": {"Fe 3d": 92, "F 2p": 7}, "shares_of_the_highest_filled_state_percent": {"F 2p": 71, "Fe 3d": 26, "the rest": 2}, "shares_of_the_lowest_empty_state_percent": {"Fe 3d": 94, "F 2p": 5, "the rest": 1}}, "structure": {"cell": {"a": 9.029, "b": 6.488, "c": 7.648, "beta": 115.16}, "sites": [["Ca", "4e", 0, 0.4553, 0.25], ["Fe", "4a", 0, 0, 0], ["F", "4e", 0, 0.0782, 0.25], ["F", "8f", 0.0126, 0.2965, 0.9706], ["F", "8f", 0.2303, 0.022, 0.6191]], "relaxed_in": "r²SCAN+U (U = 2.5 eV on Fe)", "starting_structure": "a calculated one from the Materials Project"}, "ground_state": {"method": "r²SCAN+U", "program": "our DFT code", "energy_above_hull_meV_per_atom": 17, "magnetic_order": "antiferromagnetic"}, "run_times": {"this_property": ["Our DFT code, r²SCAN+U single point with density of states, 2 runs (28 atoms, 60 k-points, 528-point k-mesh for the density of states, spin-polarised): 3.0 to 3.9 min each on 16 vCPUs (AMD EPYC).", "Of these, the runs added for the analysis of the shells (methods run: r²SCAN+U) used 62 vCPU-minutes.", "Of these, the runs added for the analysis of the band edges (methods run: r²SCAN+U) used 49 vCPU-minutes.", "A calculation may also rest on runs that weren't added for it."]}}